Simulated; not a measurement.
{"formula": "CrGeS3", "space_group": "R-3", "property": "electric field gradients and quadrupole couplings", "method": {"name": "r²SCAN+rVV10", "program": "dft", "known_error": "In our tests on 74 crystals, none a known magnet or with a U, 83 quadrupole couplings lay typically 10% from the measured ones, but small ones can be far off, and in four salts with nearly degenerate d orbitals Fe's Mössbauer splittings were mostly 1.6 to 3 times too large."}, "notes": ["The gradients are for atoms at rest. Vzz is the tensor's principal value of largest size. A coupling is the size of eQVzz/h, for the isotope's tabulated quadrupole moment Q (Stone, IAEA, INDC(NDS)-0833, 2021).", "The gradients are those of the magnetic state, whose order, uneven filling of the orbitals or slight distortion can give a site a gradient or an asymmetry that the structure's symmetry forbids. Where it makes a site's atoms differ, the largest is given. An NQR line leaves out the hyperfine field of that order, which would split it.", "The remaining notes are on the crystal's structure and ground state.", "Without a U, the gap in r²SCAN+rVV10 of a compound with moments on an open d shell can be several times too narrow.", "r²SCAN+rVV10 can choose the wrong magnetic order, or give one to a crystal that really has none."], "values": {"sites": {"Cr": {"Vzz_1e21_V_per_m2": -1.26, "asymmetry": 0.0, "isotope": "53Cr", "quadrupole_coupling_size_MHz": 4.58, "highest_NQR_line_MHz": 2.29}, "Ge": {"Vzz_1e21_V_per_m2": -8.36, "asymmetry": 0.0, "isotope": "73Ge", "quadrupole_coupling_size_MHz": 39.6, "highest_NQR_line_MHz": 6.61}, "S": {"Vzz_1e21_V_per_m2": 11.7, "asymmetry": 0.33, "Vzz_axis": "at 16° to its shortest bond (to Ge)", "isotope": "33S", "quadrupole_coupling_size_MHz": 19.7, "highest_NQR_line_MHz": 10.0}}}, "structure": {"cell": {"a": 5.987, "c": 18.722}, "sites": [["Cr", "6c", 0, 0, 0.1661], ["Ge", "6c", 0, 0, 0.4384], ["S", "18f", 0.0021, 0.3677, 0.4175]], "relaxed_in": "r²SCAN+rVV10", "starting_structure": "a calculated one from the Alexandria database"}, "ground_state": {"method": "r²SCAN+rVV10", "program": "dft", "energy_above_hull_meV_per_atom": 30, "magnetic_order": "antiferromagnetic"}, "notes_on_the_results": {"notes": ["By Löwdin's projections, S's p orbital along the axis of Vzz holds 1.30 electrons, and the two across it 1.63 each on average. These counts move charge from anions to cations, so they compare only between sites with like neighbours, and to about 0.03 electron. In our tests such counts followed large changes of a gradient, but not always those of about 10%."]}, "run_times": {"this_property": ["r²SCAN+rVV10 single point with electric field gradients (10 atoms, 200 k-points, spin-polarised): 21 s on 16 vCPUs (AMD EPYC).", "r²SCAN+rVV10 single point (10 atoms, 200 k-points, spin-polarised): 23 s on 16 vCPUs (AMD EPYC).", "Together these used 12 vCPU-minutes."]}}